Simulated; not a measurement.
{"formula": "YAg3F6", "space_group": "R-3c", "property": "phonon spectrum", "method": {"name": "harmonic phonons by finite displacements in r²SCAN", "program": "Our DFT code for the forces and phonopy 4.13 for the interpolation, with our own scripts for the force constants and sums", "known_error": "In our tests of r²SCAN, 11 of 136 crystals with a measured structure had an imaginary mode, and in 7 crystals whose lowest mode was at 20i to 73i cm⁻¹, VASP's lay within 9 cm⁻¹ of it."}, "notes": ["The force constants are from frozen waves at 4 distinct wavevectors, on a superlattice that is at least 14 Å across.", "The LO–TO splitting is from Born charges and ε∞ found by perturbation theory in our DFT code with r²SCAN.", "The zone's boundary is listed only where a wave doubles the cell.", "The dispersion's lines are in the reciprocal axes of the conventional cell, and run from Γ up to the wave that doubles the primitive cell. A point with * is interpolated, which is least sure for the lowest branches, and can make a real mode imaginary. At ζ = 0 the longitudinal modes have their shift for that direction. A mode with * that lies below the lowest calculated one may be the interpolation's own error.", "A negative frequency is an imaginary one.", "Wavevectors q are in the reciprocal axes of the conventional cell. After ≡ comes the shortest equivalent one.", "The remaining notes are on the crystal's structure and ground state.", "r²SCAN puts Cu's and Ag's filled d levels too high, so such a compound's gap is typically 1 to 2 eV too narrow, and can close."], "caution": "Some of these results are doubtful; see the notes after them.", "values": {"has_imaginary_modes": true, "most_imaginary_frequency_cm-1": -36, "most_imaginary_at": "q = (0, 1/2, 1) ≡ (1/2, 1/2, 0)", "highest_frequency_cm-1": 490, "optical_frequencies_at_gamma_cm-1": [-34, -34, 16, 23, 31, 35, 35, 45, 45, 45, 51, 54, 54, 59, 59, 69, 72, 72, 90, 91, 91, 100, 118, 119, 119, 147, 149, 149, 158, 158, 166, 166, 194, 222, 224, 237, 237, 241, 241, 273, 273, 277, 286, 286, 309, 345, 348, 366, 366, 372, 372, 409, 409, 418, 418, 489, 490], "frequencies_at_zone_boundary_cm-1": {"q = (0, 1/2, 1) ≡ (1/2, 1/2, 0)": [-36, -27, -12, 6, 26, 32, 33, 39, 41, 43, 50, 57, 57, 64, 65, 68, 71, 72, 77, 78, 83, 93, 94, 107, 112, 113, 119, 121, 124, 136, 143, 161, 168, 171, 172, 185, 206, 220, 225, 236, 242, 242, 276, 282, 285, 298, 315, 317, 353, 354, 355, 362, 393, 398, 414, 424, 425, 468, 474, 483], "q = (1/2, 0, 1/2)": [-22, -22, 11, 11, 25, 25, 32, 32, 39, 39, 53, 53, 55, 55, 59, 59, 71, 71, 80, 80, 90, 90, 95, 95, 103, 103, 125, 125, 127, 127, 155, 155, 169, 169, 179, 179, 226, 226, 230, 230, 238, 238, 276, 276, 297, 297, 305, 305, 351, 351, 368, 368, 378, 378, 414, 414, 442, 442, 483, 483], "q = (0, 0, 3/2) ≡ (0, 1, 1/2)": [-13, -13, -13, -13, 17, 17, 43, 43, 43, 43, 52, 52, 61, 61, 61, 61, 62, 62, 83, 83, 90, 90, 90, 90, 129, 129, 130, 130, 130, 130, 169, 169, 169, 169, 171, 171, 211, 211, 225, 225, 225, 225, 291, 291, 304, 304, 304, 304, 354, 354, 354, 354, 407, 407, 440, 440, 440, 440, 464, 464]}, "dispersion_cm-1": {"(ζ, 0, 0)": {"ζ = 0": [-34, -31, 0, 0, 0, 16, 23, 31, 35, 35, 45, 45, 46, 51, 54, 54, 59, 59, 69, 72, 90, 91, 91, 97, 100, 118, 119, 119, 147, 149, 153, 158, 158, 166, 166, 194, 222, 224, 237, 237, 241, 241, 273, 277, 286, 286, 296, 309, 345, 348, 366, 369, 372, 409, 409, 418, 418, 465, 489, 490], "ζ = 3/4*": [-36, -18, 18, 27, 27, 29, 33, 40, 42, 48, 50, 51, 52, 58, 61, 65, 71, 72, 75, 77, 82, 93, 100, 107, 109, 116, 120, 122, 124, 132, 153, 161, 166, 172, 173, 186, 210, 220, 225, 229, 233, 240, 282, 285, 288, 297, 311, 317, 353, 354, 356, 362, 384, 398, 422, 424, 435, 463, 469, 483], "ζ = 1*": [-38, 9, 9, 29, 29, 38, 40, 40, 46, 50, 50, 51, 54, 56, 56, 67, 67, 68, 73, 73, 81, 97, 107, 107, 112, 118, 118, 123, 123, 126, 162, 166, 166, 172, 172, 186, 206, 220, 220, 230, 235, 235, 283, 290, 290, 298, 314, 314, 354, 354, 359, 359, 378, 404, 424, 424, 451, 451, 465, 480], "ζ = 3/2": [-36, -27, -12, 6, 26, 32, 33, 39, 41, 43, 50, 57, 57, 64, 65, 68, 71, 72, 77, 78, 83, 93, 94, 107, 112, 113, 119, 121, 124, 136, 143, 161, 168, 171, 172, 185, 206, 220, 225, 236, 242, 242, 276, 282, 285, 298, 315, 317, 353, 354, 355, 362, 393, 398, 414, 424, 425, 468, 474, 483]}, "(ζ, ζ, 0)": {"ζ = 0": [-34, -31, 0, 0, 0, 16, 23, 31, 35, 35, 45, 45, 46, 51, 54, 54, 59, 59, 69, 72, 90, 91, 91, 97, 100, 118, 119, 119, 147, 149, 153, 158, 158, 166, 166, 194, 222, 224, 237, 237, 241, 241, 273, 277, 286, 286, 296, 309, 345, 348, 366, 369, 372, 409, 409, 418, 418, 465, 489, 490], "ζ = 1/3*": [-35, -28, -4, 15, 25, 25, 32, 40, 42, 43, 49, 53, 53, 55, 63, 64, 71, 78, 79, 83, 83, 90, 91, 97, 102, 115, 118, 125, 129, 139, 146, 158, 162, 172, 172, 187, 214, 224, 225, 234, 240, 243, 276, 282, 283, 295, 307, 317, 350, 352, 359, 365, 390, 398, 413, 421, 423, 469, 476, 486], "ζ = 1/2": [-36, -27, -12, 6, 26, 32, 33, 39, 41, 43, 50, 57, 57, 64, 65, 68, 71, 72, 77, 78, 83, 93, 94, 107, 112, 113, 119, 121, 124, 136, 143, 161, 168, 171, 172, 185, 206, 220, 225, 236, 242, 242, 276, 282, 285, 298, 315, 317, 353, 354, 355, 362, 393, 398, 414, 424, 425, 468, 474, 483]}, "(0, 0, ζ)": {"ζ = 0": [-34, -34, 0, 0, 0, 16, 31, 35, 35, 41, 45, 45, 51, 54, 54, 59, 59, 69, 72, 72, 81, 90, 91, 91, 118, 119, 119, 121, 147, 149, 149, 158, 158, 166, 166, 194, 222, 224, 237, 237, 241, 241, 273, 273, 286, 286, 294, 309, 345, 366, 366, 372, 372, 392, 409, 409, 418, 418, 489, 490], "ζ = 3/4*": [-17, -14, -14, 30, 30, 31, 44, 44, 45, 45, 49, 49, 51, 56, 56, 62, 64, 64, 71, 71, 88, 100, 104, 104, 105, 118, 118, 119, 124, 124, 167, 167, 169, 169, 171, 179, 212, 222, 222, 234, 238, 238, 283, 283, 286, 298, 312, 312, 357, 357, 360, 360, 363, 395, 420, 420, 443, 443, 472, 487], "ζ = 9/8*": [-39, -8, -8, 31, 31, 35, 35, 44, 44, 49, 49, 53, 54, 56, 56, 67, 67, 71, 76, 76, 76, 94, 104, 104, 117, 121, 121, 126, 126, 130, 160, 165, 165, 172, 172, 186, 205, 220, 220, 226, 233, 233, 284, 293, 293, 298, 313, 313, 354, 354, 358, 358, 386, 408, 427, 427, 452, 452, 462, 476], "ζ = 3/2": [-13, -13, -13, -13, 17, 17, 43, 43, 43, 43, 52, 52, 61, 61, 61, 61, 62, 62, 83, 83, 90, 90, 90, 90, 129, 129, 130, 130, 130, 130, 169, 169, 169, 169, 171, 171, 211, 211, 225, 225, 225, 225, 291, 291, 304, 304, 304, 304, 354, 354, 354, 354, 407, 407, 440, 440, 440, 440, 464, 464]}}, "density_of_states": {"bin_width_cm-1": 25, "percent_of_modes": [3, 11, 13, 8, 7, 5, 8, 2, 3, 7, 0, 7, 3, 1, 6, 2, 4, 2, 2, 3], "percent_imaginary": 4.4}, "mean_frequency_cm-1": null, "zero_point_energy_meV_per_atom": null, "vibrational_entropy_J_per_K_mol_atoms": null, "isochoric_heat_capacity_J_per_K_mol_atoms": null}, "structure": {"cell": {"a": 10.989, "c": 9.246}, "sites": [["Ag", "18e", 0.3159, 0, 0.25], ["Y", "6b", 0, 0, 0], ["F", "36f", 0.1039, 0.1968, 0.381]], "relaxed_in": "r²SCAN", "starting_structure": "a calculated one from the Alexandria database"}, "ground_state": {"method": "r²SCAN", "program": "our DFT code", "energy_above_hull_meV_per_atom": 113, "magnetic_order": "none"}, "notes_on_the_results": {"notes": ["There are imaginary modes at 4 of the 4 wavevectors that were calculated. The lowest calculated mode is 36i cm⁻¹ at q = (0, 1/2, 1) ≡ (1/2, 1/2, 0). It has 87% of its kinetic energy on F. F moves furthest. So the crystal would distort at 0 K, unless zero-point motion prevents it. Heat can make such a structure stable, which harmonic phonons can't show.", "The optical frequencies at Γ are without the shift of the longitudinal modes, which takes none above the highest.", "The sums over the modes don't count as values, since they need every mode to be real. With every imaginary mode, which is 4.4% of all, taken as a real one of the same size, the sums over the zone give a mean frequency of 184 cm⁻¹, a zero-point energy of 34.3 meV per atom, and at 298 K an entropy of 38.4 and a heat capacity of 22.7 J/(K·mol of atoms). The lowest gap in the spectrum runs from 194 to 205 cm⁻¹.", "The remaining notes are on the crystal's structure and ground state.", "The crystal's relaxation moved far from the starting structure."]}, "run_times": {"this_property": ["Our DFT code, r²SCAN single point (20 atoms, 128 k-points): 30 s on 4 vCPUs (AMD EPYC).", "Our DFT code, r²SCAN single point, 49 runs: from 20 s (20 atoms, 128 k-points) to 81 s (40 atoms, 64 k-points) on 16 vCPUs (AMD EPYC), summing to 38 min.", "Our DFT code, r²SCAN DFPT permittivity and Born charges with their ground state (20 atoms, 54 k-points, further k-points of its own for the field's response): 37 s on 16 vCPUs (AMD EPYC).", "phonopy, phonon spectrum and thermal properties from given force constants (20 atoms): 3 s on 4 vCPUs (AMD EPYC).", "phonopy, phonon density of states from given force constants (20 atoms): 2 s on 4 vCPUs (AMD EPYC).", "phonopy, phonon dispersion from given force constants (20 atoms): 2 s on 4 vCPUs (AMD EPYC).", "Together these used 10 vCPU-hours."]}}